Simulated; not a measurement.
{"formula": "LaBr3", "space_group": "P6_3/m", "property": "relaxed structure and formation energy", "method": {"name": "r²SCAN+rVV10", "program": "our DFT code", "known_error": "On compounds with a large volume per atom in our tests, it missed measured formation enthalpies by 0.06 eV per atom and volumes by 1.7% on average. Its competing phases and elements may have used one too. Put on one zero, their energies agreed within 0.13 meV per atom in nine of ten, but about one magnetic run in fifty ended in another state."}, "notes": ["A learned potential took the relaxation's first steps, and DFT finished it. No distortion of lower symmetry was looked for, except any that an order of spins or orbitals brings, so the crystal may be unstable against one.", "The hull is built from a list of measured and predicted phases of these elements, in the same method. Most of those were relaxed by a learned potential and then loosely by DFT, which in a few left the potential's cell as it was.", "The formation energy is relative to double hcp La and solid Br₂.", "The gap of a halide in r²SCAN+rVV10 is typically 25 to 35% too narrow, by our tests."], "values": {"formation_energy_eV_per_atom": -2.301, "energy_above_hull_meV_per_atom": 0, "cohesive_energy_eV_per_atom": 4.47, "band_gap_eV": 3.61, "gap_is_direct": true, "least_direct_gap_eV": 3.61, "density_g_per_cm3": 5.08, "volume_Å3_per_atom": 30.96, "magnetic_order": "none", "dimensions_of_bonding": 3, "is_polar": false, "nearest_neighbours_Å": {"La–Br": 3.1}, "neighbours": {"La": "9 Br (6 at 3.10 and 3 at 3.16 Å) [LaBr₉ tricapped trigonal prism]", "Br": "3 La (2 at 3.10 and 1 at 3.16 Å)"}, "lowest_mixture_of_other_formulas": [{"formula": "La2Br5", "space_group": "P2_1/m", "share_of_atoms": 0.583, "formation_energy_eV_per_atom": -2.213, "structure_is_from": "the Materials Project"}, {"formula": "LaBr4", "space_group": "P-1", "share_of_atoms": 0.417, "formation_energy_eV_per_atom": -1.783, "structure_is_from": "Alexandria"}], "energy_above_that_mixture_meV_per_atom": -267}, "measured": ["Measured at an unlisted temperature: a = 7.965 Å and c = 4.512 Å (Krämer et al., Zeitschrift für anorganische und allgemeine Chemie 575, 61, 1989; COD 1540318). The relaxed volume is 0.1% smaller. In the measured cell, the relaxed fractional coordinates put every atom within 0.01 Å of its measured place.", "The measured enthalpy of formation is −2.351 eV per atom, at 298 K, by solution calorimetry, taken here to be of the form with space group P6_3/m (Hurtgen et al., Journal of the Chemical Society, Dalton Transactions, 1980). Measured enthalpies take bromine as liquid, and the calculation as solid.", "The measured optical gap is 5.4 eV, at the exciton peak, at 10 K, from luminescence excitation spectra, on a Ce-doped sample, taken here to be of the form with space group P6_3/m (quoted by Li et al., Physical Review B, 2018).", "The measured melting point is 1056 K (quoted by Thoma, ORNL-3804, 1965).", "The measured lowest 4f–5d absorption of dilute Ce³⁺ in this crystal is 4.07 eV (assessed by Dorenbos, Journal of Materials Chemistry C, 2023).", "The measured Stokes shift of dilute Ce³⁺ in this crystal is 0.54 eV (assessed by Dorenbos, Journal of Materials Chemistry C, 2023).", "The measured higher 5d–4f emission band of dilute Ce³⁺ in this crystal is 3.53 eV, from the absorption and Stokes shift (assessed by Dorenbos, Journal of Materials Chemistry C, 2023).", "A measured enthalpy of formation is usually for about 298 K, and from the elements in their standard states. It includes zero-point motion and the heat that the compound and its elements take up from 0 K, which a calculated formation energy leaves out.", "Measured: band gap 5.9 eV.", "Measured: cohesive energy 4.32 eV per atom (heats of formation).", "Measured: density 5.1 g/cm³.", "Measured: density 5.057 g/cm³ (298 K).", "Measured: formation enthalpy -907.3 kJ/mol, or -2.351 eV/atom (powder, 298.15 K, solution calorimetry in HCl).", "Measured: formation enthalpy -904.3 kJ/mol (298.15 K, quoted from Cordfunke and Konings' critical assessment).", "Measured: volume 30.98 Å³/atom (diffraction)."], "structure": {"cell": {"a": 7.964, "c": 4.509}, "sites": [["La", "2c", "1/3", "2/3", 0.25], ["Br", "6h", 0.3841, 0.086, 0.25]], "relaxed_in": "r²SCAN+rVV10", "before_relaxation": {"source": "a measured one from the Crystallography Open Database", "space_group": "P6_3/m", "cell": {"a": 7.965, "c": 4.512}, "sites": [["La", "2c", "1/3", "2/3", 0.25], ["Br", "6h", 0.3851, 0.0863, 0.25]]}}, "notes_on_the_results": {"notes": ["Through its 9 Br, La shares faces with 2 La, and edges with 6 La.", "Only estimates put some other structures of this formula higher, so one may still be lower. They rest partly on a stored DFT result in VASP's r²SCAN+rVV10, shifted by a fit to the scale of our DFT code's r²SCAN+rVV10, and partly on a structure that a learned potential relaxed, and DFT didn't. The nearest are in space groups Cmcm and C2/m, and are estimated to lie about 15 and 105 meV per atom higher.", "The relaxed crystal is itself among the listed phases, one from the Materials Project, and the Materials Project or the COD lists a sample in its space group.", "No moments survive from a start with parallel spins.", "The band gap is direct, at Γ."]}, "run_times": {"relaxation_and_ground_state": ["Our DFT code, r²SCAN+rVV10 single point, 2 runs (8 atoms): 10 s (45 k-points, spin-polarised) and 12 s (200 k-points) on 4 vCPUs (Intel Xeon).", "Our DFT code, r²SCAN+rVV10 relaxation (8 atoms, 45 k-points, 5 steps): 17 s on 4 vCPUs (Intel Xeon).", "Our DFT code, r²SCAN+rVV10 single point with band energies, 2 runs (8 atoms, 45 k-points): 8 s (bands at 9 k-points) and 16 s (bands at 56 k-points) on 4 vCPUs (Intel Xeon).", "Together these used 4.2 vCPU-minutes."]}}